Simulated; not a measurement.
{"formula": "EuPd2Si2", "space_group": "I4/mmm", "property": "relaxed structure and ground state", "method": {"name": "vdW-DF2", "program": "VASP 6.6.1", "in_general": "The crystal is relaxed with density functional theory in VASP, a plane-wave PAW code, using vdW-DF2, a nonlocal van der Waals functional, with spin. DFT starts from a learned potential's guess (PET-MAD or PET-OMat) where that lies near the starting structure, and from the starting structure too where the guess goes far. A few collinear magnetic orders are tried wherever a moment survives, and the relaxation keeps the starting symmetry unless such an order lowers it. All this is at 0 K, for perfectly ordered crystals, without zero-point energy, spin–orbit coupling or a Hubbard U. VASP gives the energies, forces and stresses, and our own optimiser moves the atoms and the cell, with the stress corrected for the finite cutoff."}, "notes": ["Eu's 4f electrons are in the valence. Functionals often place such levels poorly, and we haven't tested vdW-DF2 on them."], "structure": {"cell": {"a": 4.437, "c": 10.005}, "sites": [["Eu", "2a", 0, 0, 0], ["Pd", "4d", 0, 0.5, 0.25], ["Si", "4e", 0, 0, 0.3784]], "relaxed_in": "vdW-DF2", "starting_structure": "a calculated one from the Materials Project", "before_relaxation": {"space_group": "I4/mmm", "cell": {"a": 4.237, "c": 9.953}, "sites": [["Eu", "2a", 0, 0, 0], ["Pd", "4d", 0, 0.5, 0.25], ["Si", "4e", 0, 0, 0.3785]]}}, "values": {"volume_Å3_per_atom": 19.69, "density_g_per_cm3": 7.1, "formation_energy_eV_per_atom": -0.634, "band_gap_eV": 0.0, "magnetic_order": "antiferromagnetic", "net_spin_moment_μB_per_formula_unit": 0.0, "largest_atomic_spin_moment_μB": 6.72}, "notes_on_the_results": {"notes": ["Relaxed EuPd₂Si₂: space group I4/mmm, 5 atoms in the primitive cell, 19.69 Å³ per atom, 7.10 g/cm³", "Neighbours: Eu has 8 Pd at 3.34 Å and 8 Si at 3.36 Å [2 more Si at 3.79 Å]. Pd has 4 Si at 2.56 Å, 4 Pd at 3.14 Å and 4 Eu at 3.34 Å. Si has 1 Si at 2.43 Å, 4 Pd at 2.56 Å and 4 Eu at 3.36 Å [1 more Eu at 3.79 Å].", "Formation energy: −0.634 eV per atom, from bcc Eu (space group Im-3m, antiferromagnetic in vdW-DF2), fcc Pd (space group Fm-3m, ferromagnetic in vdW-DF2, unlike the real metal) and Si (space group Fd-3m).", "Magnetism: antiferromagnetic, with no net moment. Spins are opposed in all of the Eu–Eu pairs at 4.44 Å and in half at 5.90 Å. The spins form alternating (110) layers, 3.1 Å apart. The moments within atomic spheres, whose radii are about 0.4 of each atom's shortest bond and so grow with it, are Eu ±6.72 μB.", "This is the lowest state found from four collinear starts. On the structure relaxed from parallel spins, rougher runs with fewer k-points give the states these energies in meV per Eu, by the share of Eu–Eu pairs that are opposed: none at 4.45 Å and all at 5.89 Å, −6.8; this order (all at 4.45 Å and half at 5.89 Å), −6.8; half at 4.45 Å and half at 5.89 Å, −3.5; parallel, 0. With each relaxed and with the full k-points, this state lies 8.3 meV per Eu below parallel spins.", "Band gap (vdW-DF2): none, so it is a metal. The density of states at the Fermi level, averaged over about 0.1 eV, is 0.96 per eV per atom."]}, "run_times": {"this_calculation": ["VASP, vdW-DF2 single point, 9 runs (spin-polarised): from 61 s (5 atoms, 245 k-points, light settings) to 6.7 min (10 atoms, 256 k-points) on 16 vCPUs, summing to 22 min.", "The learned potential PET-OMat, finite-difference Hessian to precondition DFT's relaxation, 3 runs: from 9 s (5 atoms) to 9 s (10 atoms) on 4 vCPUs (AMD EPYC), summing to 27 s.", "VASP, vdW-DF2 relaxation, 3 runs (spin-polarised): from 3.6 min (5 atoms, 512 k-points, 3 steps) to 13 min (10 atoms, 256 k-points, 4 steps) on 16 vCPUs (AMD EPYC), summing to 20 min.", "VASP, vdW-DF2 single point with band energies (10 atoms, 256 k-points, bands at 108 k-points, spin-polarised): 16 min on 16 vCPUs (AMD EPYC).", "Together these used 16 vCPU-hours."]}}